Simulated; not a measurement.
{"series": "H (between the sites) paired with another guest in fcc-Co", "what_changes": "the other guest", "about": "These values are gathered from the members' own records, and the series may have further members that aren't given here. A pair of members is compared in the methods that have both. The methods disagree on it if two put it in opposite orders, each by more than any stated margin, and it's otherwise too close to tell if one is within that margin. Signs are counted likewise. A percentage is null where the mean size is within the margin. Agreement between methods doesn't show that they're right.", "quantities": [{"quantity": "the greatest binding energy among the forms calculated, positive where the two attract, in eV", "methods_and_checks": ["Plane-wave PAW DFT in VASP 6.6.1, at 0 K and with no zero-point energy, in one periodic supercell of the ideal crystal. The learned potential PET-MAD proposed starts, and r²SCAN relaxed them. PBEsol and RPBE are single points on those structures, scaled to each one's own volume, and might themselves prefer others. All three share r²SCAN's corrections for a denser k-mesh and for elastic images. Against five measured pairs of substitutional metals in Cu and Ag, r²SCAN's mean error is 0.03 eV (29%), and it missed our mark on their differences, so close members may be out of order. It binds six measured pairs with interstitial guests in Nb and Ta 8 to 80% too weakly, which met our mark for two interstitials, and missed it for an interstitial with a substitutional guest. Compounds haven't been checked. In three tests in Al and Cu, a larger cell moved r²SCAN's values by 0.001 to 0.08 eV (2 to 60%). r²SCAN overstates cobalt's moment, which may shift these energies. In this host it often binds close pairs with C or N far more strongly than the other two methods, by enough to change the sign."], "members": [{"member": "C (between the sites)", "note": "r²SCAN's are 3.56 Å apart. Its own record lists doubts.", "r²SCAN": 0.077, "PBEsol": 0.015, "RPBE": 0.031}, {"member": "Mn (in place of Co)", "note": "r²SCAN's are 1.84 Å apart. Its own record lists doubts.", "r²SCAN": 0.095, "PBEsol": 0.064, "RPBE": 0.063}, {"member": "O (between the sites)", "note": "r²SCAN's are 2.52 Å apart. Its own record lists doubts.", "r²SCAN": 0.038, "PBEsol": -0.01, "RPBE": 0.013}], "agreement": {"margin": 0.02, "all methods": {"on_each_member's_sign": {"agree": 1, "disagree": 0, "too_close_to_tell": 2}, "on_each_pair's_order": {"agree": 1, "disagree": 0, "too_close_to_tell": 2}}, "PBEsol against r²SCAN": {"on_each_member's_sign": {"agree": 1, "disagree": 0, "too_close_to_tell": 2}, "on_each_pair's_order": {"agree": 2, "disagree": 0, "too_close_to_tell": 1}, "mean_difference": -0.047, "mean_absolute_difference_as_percent_of_the_mean_size": 67.1, "mean_absolute_difference_in_changes_between_members_as_percent_of_their_mean_size": 54.4}, "RPBE against r²SCAN": {"on_each_member's_sign": {"agree": 2, "disagree": 0, "too_close_to_tell": 1}, "on_each_pair's_order": {"agree": 1, "disagree": 0, "too_close_to_tell": 2}, "mean_difference": -0.0343, "mean_absolute_difference_as_percent_of_the_mean_size": 49.0, "mean_absolute_difference_in_changes_between_members_as_percent_of_their_mean_size": 36.8}}}, {"quantity": "the binding energy of the closest form calculated (r²SCAN's lowest of any within 0.15 Å of the least distance), positive where the two attract, in eV", "methods_and_checks": ["Plane-wave PAW DFT in VASP 6.6.1, at 0 K and with no zero-point energy, in one periodic supercell of the ideal crystal. The learned potential PET-MAD proposed starts, and r²SCAN relaxed them. PBEsol and RPBE are single points on those structures, scaled to each one's own volume, and might themselves prefer others. All three share r²SCAN's corrections for a denser k-mesh and for elastic images. Against five measured pairs of substitutional metals in Cu and Ag, r²SCAN's mean error is 0.03 eV (29%), and it missed our mark on their differences, so close members may be out of order. It binds six measured pairs with interstitial guests in Nb and Ta 8 to 80% too weakly, which met our mark for two interstitials, and missed it for an interstitial with a substitutional guest. Compounds haven't been checked. In three tests in Al and Cu, a larger cell moved r²SCAN's values by 0.001 to 0.08 eV (2 to 60%). r²SCAN overstates cobalt's moment, which may shift these energies. In this host it often binds close pairs with C or N far more strongly than the other two methods, by enough to change the sign."], "members": [{"member": "C (between the sites)", "note": "r²SCAN's are 2.54 Å apart. Its own record lists doubts.", "r²SCAN": 0.032, "PBEsol": 0.015, "RPBE": 0.031}, {"member": "Mn (in place of Co)", "note": "r²SCAN's are 1.84 Å apart. Its own record lists doubts.", "r²SCAN": 0.095, "PBEsol": 0.064, "RPBE": 0.063}, {"member": "O (between the sites)", "note": "r²SCAN's are 2.52 Å apart. Its own record lists doubts.", "r²SCAN": 0.038, "PBEsol": -0.018, "RPBE": 0.013}], "agreement": {"margin": 0.02, "all methods": {"on_each_member's_sign": {"agree": 1, "disagree": 0, "too_close_to_tell": 2}, "on_each_pair's_order": {"agree": 2, "disagree": 0, "too_close_to_tell": 1}}, "PBEsol against r²SCAN": {"on_each_member's_sign": {"agree": 1, "disagree": 0, "too_close_to_tell": 2}, "on_each_pair's_order": {"agree": 2, "disagree": 0, "too_close_to_tell": 1}, "mean_difference": -0.0347, "mean_absolute_difference_as_percent_of_the_mean_size": 63.0, "mean_absolute_difference_in_changes_between_members_as_percent_of_their_mean_size": 61.9}, "RPBE against r²SCAN": {"on_each_member's_sign": {"agree": 2, "disagree": 0, "too_close_to_tell": 1}, "on_each_pair's_order": {"agree": 2, "disagree": 0, "too_close_to_tell": 1}, "mean_difference": -0.0193, "mean_absolute_difference_as_percent_of_the_mean_size": 35.2, "mean_absolute_difference_in_changes_between_members_as_percent_of_their_mean_size": 49.2}}}]}